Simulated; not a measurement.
{"formula": "PdAu3", "space_group": "Pm-3m", "property": "relaxed structure and ground state", "method": {"name": "AM05", "program": "VASP 6.6.1", "in_general": "The crystal is relaxed with density functional theory in VASP, a plane-wave PAW code, using AM05, a GGA functional, with spin. DFT starts from a learned potential's guess (PET-MAD or PET-OMat) where that lies near the starting structure, and from the starting structure too where the guess goes far. A few collinear magnetic orders are tried wherever a moment survives, and the relaxation keeps the starting symmetry unless such an order lowers it. All this is at 0 K, for perfectly ordered crystals, without zero-point energy, spin–orbit coupling, a Hubbard U or long-range dispersion forces. VASP gives the energies, forces and stresses, and our own optimiser moves the atoms and the cell, with the stress corrected for the finite cutoff.", "caveats": ["It usually exists as a random alloy. This is an ordered model of it, of the Cu₃Au type."]}, "structure": {"cell": {"a": 4.022}, "sites": [["Pd", "1a", 0, 0, 0], ["Au", "3c", 0, 0.5, 0.5]], "relaxed_in": "AM05", "starting_structure": "a calculated one from the Materials Project", "before_relaxation": {"space_group": "Pm-3m", "cell": {"a": 4.071}, "sites": [["Pd", "1a", 0, 0, 0], ["Au", "3c", 0, 0.5, 0.5]]}}, "values": {"volume_Å3_per_atom": 16.26, "density_g_per_cm3": 17.8, "formation_energy_eV_per_atom": -0.075, "band_gap_eV": 0.0, "magnetic_order": "none"}, "notes_on_the_results": {"notes": ["Relaxed PdAu₃: space group Pm-3m, 4 atoms in the primitive cell, 16.26 Å³ per atom, 17.80 g/cm³", "Neighbours: Pd has 12 Au at 2.84 Å [cuboctahedron]. Au has 4 Pd at 2.84 Å and 8 Au at 2.84 Å [cuboctahedron].", "Formation energy: −0.075 eV per atom, from fcc Pd (space group Fm-3m) and fcc Au (space group Fm-3m).", "Magnetism: no moments. No lower state came from starting with parallel spins.", "Band gap (AM05): none, so it is a metal. The density of states at the Fermi level, averaged over about 0.1 eV, is 0.39 per eV per atom."]}, "run_times": {"this_calculation": ["The learned potential PET-MAD, first guess at the structure, which DFT may not use (4 atoms): 17 s on 4 vCPUs (AMD EPYC).", "VASP, AM05 single point, 3 runs (4 atoms, light settings): from 12 s (500 k-points) to 29 s (500 k-points, spin-polarised) on 16 vCPUs, summing to 60 s.", "The learned potential PET-OMat, finite-difference Hessian to precondition DFT's relaxation, 2 runs (4 atoms): 9 to 11 s each on 4 vCPUs (AMD EPYC).", "VASP, AM05 relaxation, 2 runs (4 atoms): 80 s (13×13×13 k-mesh, 3 steps) and 88 s (250 k-points, 4 steps) on 16 vCPUs (AMD EPYC).", "VASP, AM05 single point with band energies (4 atoms, 686 k-points, bands at 100 k-points): 28 s on 16 vCPUs (Intel Xeon).", "Together these used 71 vCPU-minutes."]}}